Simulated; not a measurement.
{"formula": "AlHTe", "space_group": "P1", "property": "refractive index and optical absorption", "method": {"name": "r²SCAN+rVV10 by independent particles, moved to HSE06's gap, without excitons, local fields, phonons or spin–orbit coupling", "program": "dft", "known_error": "In our tests on 54 crystals with direct gaps over 1.2 eV, it missed the refractive index measured below the gap by 3% on average, while Abbe numbers were about a quarter too high, and absorption near the edge was often only half the measured."}, "notes": ["Local fields would lower the index and the absorption most for light polarised perpendicular to its layers. In our tests on four layered semiconductors, that index less the one within the layers was 0.2 to 0.6 too high, so a large birefringence may be half the real one, and a small one many times too small or of the wrong sign. If p, d or f levels of Te form a band edge, spin–orbit coupling mixes them, which can brighten a weak or forbidden transition, though not one that parity forbids, and can shrink the spread between polarisations.", "The onsets share the error of HSE06's gap. In our tests on 150 semiconductors to which it gave 1 to 4 eV, HSE06 missed the measured gap by 0.3 eV on average, and was up to about 1 eV too narrow in ionic ones.", "Coordinates of k are in the reciprocal axes of the conventional cell.", "The remaining notes are on the crystal's structure and ground state.", "The gap in r²SCAN+rVV10 is typically 20 to 30% too narrow, by our tests.", "With spin–orbit coupling a gap in r²SCAN+rVV10 is usually too narrow, so it needn't be nearer the real one than the gap without."], "caution": "Some of these results are doubtful; see the notes after them.", "structure": {"cell": {"a": 4.078, "b": 4.078, "c": 10.909, "alpha": 90.22, "beta": 89.99, "gamma": 120}, "sites": [["Al", "1a", 0, 0, 0], ["Al", "1a", 0.0013, 0.0028, 0.2349], ["H", "1a", 0.0371, 0.0873, 0.6271], ["H", "1a", 0.9454, 0.8854, 0.6073], ["Te", "1a", 0.6661, 0.332, 0.8839], ["Te", "1a", 0.6687, 0.3376, 0.3511]], "relaxed_in": "r²SCAN+rVV10", "starting_structure": "a calculated one from the Open Quantum Materials Database"}, "values": {"refractive_index_at_long_wavelengths": 2.42, "electronic_permittivity": 5.86, "refractive_index_at_589_nm": 2.62, "refractive_index_at_589_nm_by_polarisation": {"along c": 2.41, "at 4° from a": 2.72, "nearly perpendicular to the ac plane": 2.72}, "birefringence_at_long_wavelengths": 0.247, "birefringence_at_589_nm": 0.317, "abbe_number": null, "onset_of_direct_absorption_at_1_per_μm_eV": 3.09, "onset_above_band_gap_eV": 0.79, "onset_of_direct_absorption_at_10_per_μm_eV": 3.67, "direct_absorption_at_589_nm_per_μm": 0, "efficiency_of_an_ideal_solar_cell_0.5_μm_thick_by_direct_absorption_percent": 2.5}, "ground_state": {"method": "r²SCAN+rVV10", "program": "dft", "energy_above_hull_meV_per_atom": 48, "magnetic_order": "none"}, "notes_on_the_results": {"notes": ["Every transition is moved up by 0.41 eV, which makes the least direct gap 3.09 eV, as in HSE06. The band gap in HSE06 is 2.30 eV, and without phonons nothing is absorbed between the two.", "The transition across r²SCAN+rVV10's least direct gap, at a point near k = (0.28, 0, 0.49), is weak: its Kane energy 2|p|²/m is 0.70 eV, as a mean over polarisations. The first transition at that point whose mean Kane energy is 1 eV or more lies 1.19 eV higher.", "Some polarisation reaches 1 per μm at 3.09 eV, and at 3.49 eV all of them do, a spread of 0.40 eV. The first polarisation lies at 6° from a and the last along c, 90° apart.", "Up to 10 eV, the mean ε₂, smoothed by 0.1 eV, has peaks of 5.2 at 3.8 eV and 15 at 4.7 eV.", "The mean index rises by 0.1755 from 656 to 486 nm, for an Abbe number of 9.2, which doesn't count, since with phonons the crystal would absorb some of that light across its indirect gap.", "Sunlight (AM1.5G) offers 8.9 mA/cm² above the band gap of 2.30 eV, of which a film 500 nm thick on a mirror, with no reflection at its front, absorbs 1.4 by direct transitions. With only the radiative loss of a perfect absorber with that gap, a film's efficiency would be 2.5%. With so indirect a gap a real film also absorbs with a phonon's help, as silicon does, and could be far more efficient.", "Spin–orbit coupling, which is left out, narrows the band gap by 0.13 eV, but hardly changes the least direct one.", "The remaining notes are on the crystal's structure and ground state.", "The crystal's structure is within 0.1 Å of space group Cm."]}, "run_times": {"this_property": ["HSE06 single point with band energies (6 atoms, 72 k-points, bands at 8 k-points): 16 s on 16 vCPUs (Intel Xeon).", "r²SCAN+rVV10 single point with independent-particle optics (6 atoms, 112 k-points, 49 bands, k·p interpolation between the k-points): 58 s on 4 vCPUs (Intel Xeon).", "r²SCAN+rVV10 single point with independent-particle optics (6 atoms, 112 k-points, 1 k-point for the optics, 13 empty bands): 39 s on 4 vCPUs (Intel Xeon).", "Together these used 11 vCPU-minutes."]}}